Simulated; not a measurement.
{"formula": "Zn2V2O7", "space_group": "C2/c", "property": "point defect", "of": {"defect": "Zn on V's site"}, "method": {"name": "r²SCAN supercell at one k-point, searched from several starting structures in PBEsol, corrected for its size, and set against HSE06's band edges", "program": "VASP 6.6.1, with our DFT code for the band edges and the permittivity, and pydefect 0.10.1 for the correction", "known_error": "This sort of defect wasn't checked systematically, but donors' levels deeper than 0.1 eV were 0.4 eV from measured ones on average, and anion vacancies' 0.6 eV; formation energies were 0.5 eV off for Schottky and Frenkel pairs, nearly all in halides, and a like calculation of neutral oxygen vacancies was 0.8 eV off."}, "notes": ["Charges from +3 to −3 were calculated, in a supercell of 88 atoms whose images lie 10.1 Å apart. There, at one mean-value k-point, away from Γ, VASP relaxed 29 defect structures with PBEsol, and then, with r²SCAN, the best at each charge that the defect held. A relaxation stops, often at its first step in the second functional, once it is predicted to gain under 4 meV more in the first or 8 meV in the second, and that gain is counted. One that runs out of steps may have up to 50 meV left. The size correction (after Kumagai and Oba) uses a static permittivity of 8.7 to 10.6 by axis.", "The remaining notes are on the crystal's structure and ground state.", "In our tests on thirteen oxides of pentavalent V, the gap in r²SCAN was from 13% narrower than the measured one to 30% wider, and more often wider."], "values": {"host_band_gap_eV": 4.04, "stable_charges": [2, 1, 0, -2, -3], "further_charges_may_be_stable": true, "transition_levels": [{"charges": "+2/+1", "above_valence_band_eV": 1.56, "below_conduction_band_eV": 2.48}, {"charges": "+1/0", "above_valence_band_eV": 1.75, "below_conduction_band_eV": 2.28}, {"charges": "0/-2", "above_valence_band_eV": 2.16, "below_conduction_band_eV": 1.87}, {"charges": "-2/-3", "above_valence_band_eV": 2.7, "below_conduction_band_eV": 1.33}], "formation_energy_with_fermi_level_at_valence_band_top_eV": {"+3": 1.38, "+2": 1.32, "+1": 2.88, "0": 4.63, "-1": 6.8, "-2": 8.96, "-3": 11.66}, "formation_energy_with_fermi_level_in_mid_gap_eV": 4.63, "growth_for_these_energies": {"favours_the_defect": "most", "chemical_potentials_from_elements_at_0_K_eV": {"Zn": -2.18, "V": -6.31}, "in_equilibrium_with": ["O₂ gas at 1000 K and 1 bar", "solid Zn₃V₂O₈ from the Materials Project"]}, "opposite_growth": {"chemical_potentials_from_elements_at_0_K_eV": {"Zn": -1.01, "V": -3.39}, "in_equilibrium_with": ["solid Zn₃V₂O₈ from the Materials Project", "solid V₅O₉"], "adds_to_formation_energy_eV": 1.75}, "unpaired_electrons": {"+2": 1, "+1": 0, "0": 1, "-2": 1, "-3": 0}, "capture_of_a_carrier": {"charge_before": -2, "captures": "hole", "zero_phonon_line_eV": 2.15, "relaxation_energy_eV": 0.98, "mean_phonon_energy_meV": null, "huang_rhys_factor": null, "classical_barrier_to_nonradiative_capture_eV": null, "emission_peak_if_radiative_eV": 1.17, "emission_width_at_300_K_eV": 0.55}}, "structure": {"cell": {"a": 7.47, "b": 8.262, "c": 10.1, "beta": 111.62}, "sites": [["Zn", "8f", 0.1773, 0.0744, 0.4791], ["V", "8f", 0.2436, 0.255, 0.7936], ["O", "4e", 0, 0.6879, 0.25], ["O", "8f", 0.1108, 0.096, 0.105], ["O", "8f", 0.2156, 0.2703, 0.3618], ["O", "8f", 0.2169, 0.4163, 0.1143]], "relaxed_in": "r²SCAN", "starting_structure": "a calculated one from the Materials Project"}, "ground_state": {"method": "r²SCAN", "program": "our DFT code", "energy_above_hull_meV_per_atom": 0, "magnetic_order": "none"}, "notes_on_the_results": {"notes": ["Aligned by the mean electrostatic potential, HSE06's valence-band top lies 0.78 eV below r²SCAN's, and its conduction-band bottom 0.50 eV above r²SCAN's, whose gap is 2.76 eV with the supercell's settings. Unless it is said below, a deep level stays put while those edges move, so its depth changes by that edge's shift.", "The level (0/−2) takes more than one electron at once, but there the charge −1 lies 0.01 eV higher, so near that a negative U isn't shown.", "At a charge of −3, it has 4 O at 1.90 to 2.06 Å, where V had 4 O at 1.66 to 1.77 Å, and lies 0.5 Å off the site, and one O atom has moved 0.9 Å away from the defect's site. At a charge of −2, with one unpaired electron and 70% of the atoms' spin on three O, it has 4 O at 1.85 to 2.01 Å, where V had 4 O at 1.66 to 1.77 Å, and lies 0.4 Å off the site, and one O atom has moved 0.8 Å away from the defect's site. At a charge of 0, with one unpaired electron and 93% of the atoms' spin on two O, it has 4 O at 1.81 to 2.18 Å, where V had 4 O at 1.66 to 1.77 Å, and lies 0.6 Å off the site, and one O atom has moved 1.4 Å off its site. At a charge of +1, it has 4 O at 1.86 to 2.01 Å, where V had 4 O at 1.66 to 1.77 Å (of which 2 O are now 2.76 to 2.98 Å away), and lies 2.3 Å off the site, and one O atom has moved 1.7 Å off its site. At a charge of +2, with one unpaired electron and 83% of the atoms' spin on two O, it has 4 O at 1.86 to 2.14 Å, where V had 4 O at 1.66 to 1.77 Å (of which 2 O are now 2.88 to 3.00 Å away), and lies 2.4 Å off the site, and one O atom has moved 1.7 Å off its site.", "At a charge of −2 the defect can capture a hole from the valence-band top, which frees 2.15 eV. The atoms then rearrange, by 11.5 amu^½ Å in mass-weighted distance, and give 0.98 eV to phonons, so the emission peaks at 1.17 eV. Of that relaxation, 0.21 eV is the correction for the cell's size, mostly for the ions' polarisation beyond it. The motion and its forces are only those within the cell. An atom moves by 1.5 Å or more, so that distance is too long if a like site lies nearer. By the forces that set off that motion, the phonons' mean energy is 24 meV, and so the Huang–Rhys factor is 40. That makes the band 0.36 eV wide at half its height in the cold, and 0.55 eV at 300 K. The two states' parabolas cross 0.35 eV up, which is the classical barrier to capture without light. Any error in HSE06's gap passes into these energies. This capture is at the level (−1/−2), 2.15 eV above the valence-band top and 1.88 eV below the conduction-band bottom. That isn't among the levels above, since the state at a charge of −1 misses being stable by 0.01 eV where it comes nearest. In that state, it has 4 O at 1.84 to 2.07 Å, where V had 4 O at 1.66 to 1.77 Å, and one O atom has moved 1.5 Å off its site. One pair of parabolas doesn't describe so long a move, so the phonons' energy, the Huang–Rhys factor and the barrier can't be trusted. In our tests in GaN, this method's emission peaks were 0.15 to 0.9 eV too low.", "O₂ is taken as no richer than at 1000 K and 1 bar, and all else is at 0 K. With the Fermi level less than 0.15 eV below the conduction-band bottom its energy is below zero, so it would form until it had pushed the Fermi level back.", "The size correction reaches 1.5 eV, so the energy at a charge of −3 is less sure. The charge +1 is stable by only 0.10 eV, which is within this method's error, so it may not be stable at all. At a charge of +1 and +2 it has moved so far that it is really an interstitial beside a vacancy. This Zn has no valence electron left to give once the defect's charge is −3, so at +1 the further holes are on the host's atoms, some of which may have formed a new bond. Only the nearest neighbours are listed, so longer bonds may be left out. In such a compound of V, HSE06's gap may be too wide as well as too narrow, and the levels' depths err with it. The edges' error also passes into the formation energies of charged states, and of those with a shallow or localised carrier."]}, "run_times": {"this_property": ["Our DFT code, r²SCAN single point (22 atoms, 30 k-points): 11 s on 4 vCPUs (AMD EPYC).", "Our DFT code, HSE06 single point with band energies (22 atoms, 30 k-points, bands at 2 k-points): 1.9 min on 16 vCPUs (AMD EPYC).", "Our DFT code, r²SCAN single point with band energies (22 atoms, 75 k-points, bands at 4 k-points): 13 s on 4 vCPUs (AMD EPYC).", "Our DFT code, r²SCAN DFPT Γ-point phonons, permittivity and Born charges with their ground state (22 atoms, 48 k-points, further k-points of its own for the field's response): 45 s on 16 vCPUs (AMD EPYC).", "pydefect, finite-size charge corrections, 42 runs: 2 to 5 s each on 4 vCPUs, summing to 2.1 min.", "Its runs, timed or not, include those on the perfect crystal, and any on an element, but not those behind its hull of competing phases."]}}